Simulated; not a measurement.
{"series": "Responses to fields and strains: HfO2 with 2 uncompensated anion vacancies, in a cell of 32 formula units, as a (001) film", "what_changes": "the strain", "about": "These values are gathered from the members' own records, and the series may have further members that aren't given here. A pair of members is compared in the methods that have both. The methods disagree on it if two put it in opposite orders, each by more than any stated margin, and it's otherwise too close to tell if one is within that margin. Signs are counted likewise. A percentage is null where the mean size is within the margin. Agreement between methods doesn't show that they're right.", "quantities": [{"quantity": "the polar phase's static permittivity normal to the film", "methods_and_checks": ["DFT, for one domain at 0 K, from structures that the learned potential PET-MAD proposed. Each functional has its own relaxations. Against measurements, the static permittivity of stress-free cells in r²SCAN+rVV10 had errors of −31 to +145% (8 values) in HfO2 and its alloys and −11 to +27% (6 values) in ZrO2 and its alloys."], "members": [{"member": "-2%", "r²SCAN+rVV10": 20.9, "r²SCAN": 21.3, "PBEsol": 21.7, "LDA": 20.7}, {"member": "0%", "r²SCAN+rVV10": 21.5, "r²SCAN": 22.1, "PBEsol": 22.4, "LDA": 21.1}, {"member": "2%", "r²SCAN+rVV10": 23.1, "r²SCAN": 24.2, "PBEsol": 24.1, "LDA": 22.4}], "agreement": {"margin": 0.2, "all methods": {"on_each_member's_sign": {"agree": 3, "disagree": 0}, "on_each_pair's_order": {"agree": 3, "disagree": 0}}, "r²SCAN against r²SCAN+rVV10": {"on_each_member's_sign": {"agree": 3, "disagree": 0}, "on_each_pair's_order": {"agree": 3, "disagree": 0}, "mean_difference": 0.7, "mean_absolute_difference_as_percent_of_the_mean_size": 3.2, "mean_absolute_difference_in_changes_between_members_as_percent_of_their_mean_size": 31.8}, "PBEsol against r²SCAN+rVV10": {"on_each_member's_sign": {"agree": 3, "disagree": 0}, "on_each_pair's_order": {"agree": 3, "disagree": 0}, "mean_difference": 0.9, "mean_absolute_difference_as_percent_of_the_mean_size": 4.1, "mean_absolute_difference_in_changes_between_members_as_percent_of_their_mean_size": 9.1}, "LDA against r²SCAN+rVV10": {"on_each_member's_sign": {"agree": 3, "disagree": 0}, "on_each_pair's_order": {"agree": 3, "disagree": 0}, "mean_difference": -0.433, "mean_absolute_difference_as_percent_of_the_mean_size": 2.0, "mean_absolute_difference_in_changes_between_members_as_percent_of_their_mean_size": 22.7}}}, {"quantity": "the polar phase's e33, in C/m²", "methods_and_checks": ["DFT, for one domain at 0 K, from structures that the learned potential PET-MAD proposed. Each functional has its own relaxations. Signs are for an axis along the polarisation, as counted from the fluorite structure. This quantity wasn't checked against measurements in HfO2 or ZrO2."], "members": [{"member": "-2%", "r²SCAN+rVV10": -1.12, "r²SCAN": -0.93, "PBEsol": -1.05, "LDA": -1.25}, {"member": "0%", "r²SCAN+rVV10": -1.65, "r²SCAN": -1.49, "PBEsol": -1.59, "LDA": -1.76}, {"member": "2%", "r²SCAN+rVV10": -2.23, "r²SCAN": -2.14, "PBEsol": -2.17, "LDA": -2.3}], "agreement": {"margin": 0.015, "all methods": {"on_each_member's_sign": {"agree": 3, "disagree": 0}, "on_each_pair's_order": {"agree": 3, "disagree": 0}}, "r²SCAN against r²SCAN+rVV10": {"on_each_member's_sign": {"agree": 3, "disagree": 0}, "on_each_pair's_order": {"agree": 3, "disagree": 0}, "mean_difference": 0.147, "mean_absolute_difference_as_percent_of_the_mean_size": 8.8, "mean_absolute_difference_in_changes_between_members_as_percent_of_their_mean_size": 9.0}, "PBEsol against r²SCAN+rVV10": {"on_each_member's_sign": {"agree": 3, "disagree": 0}, "on_each_pair's_order": {"agree": 3, "disagree": 0}, "mean_difference": 0.0633, "mean_absolute_difference_as_percent_of_the_mean_size": 3.8, "mean_absolute_difference_in_changes_between_members_as_percent_of_their_mean_size": 0.9}, "LDA against r²SCAN+rVV10": {"on_each_member's_sign": {"agree": 3, "disagree": 0}, "on_each_pair's_order": {"agree": 3, "disagree": 0}, "mean_difference": -0.103, "mean_absolute_difference_as_percent_of_the_mean_size": 6.2, "mean_absolute_difference_in_changes_between_members_as_percent_of_their_mean_size": 5.4}}}, {"quantity": "the polar phase's d33 with its plane clamped, in pm/V", "methods_and_checks": ["DFT, for one domain at 0 K, from structures that the learned potential PET-MAD proposed. Each functional has its own relaxations. Signs are for an axis along the polarisation, as counted from the fluorite structure. This quantity wasn't checked against measurements in HfO2 or ZrO2."], "members": [{"member": "-2%", "r²SCAN+rVV10": -2.71, "r²SCAN": -2.24, "PBEsol": -2.68, "LDA": -3.09}, {"member": "0%", "r²SCAN+rVV10": -4.4, "r²SCAN": -3.91, "PBEsol": -4.44, "LDA": -4.83}, {"member": "2%", "r²SCAN+rVV10": -6.61, "r²SCAN": -6.29, "PBEsol": -6.76, "LDA": -7.07}], "agreement": {"margin": 0.05, "all methods": {"on_each_member's_sign": {"agree": 3, "disagree": 0}, "on_each_pair's_order": {"agree": 3, "disagree": 0}}, "r²SCAN against r²SCAN+rVV10": {"on_each_member's_sign": {"agree": 3, "disagree": 0}, "on_each_pair's_order": {"agree": 3, "disagree": 0}, "mean_difference": 0.427, "mean_absolute_difference_as_percent_of_the_mean_size": 9.3, "mean_absolute_difference_in_changes_between_members_as_percent_of_their_mean_size": 4.4}, "PBEsol against r²SCAN+rVV10": {"on_each_member's_sign": {"agree": 3, "disagree": 0}, "on_each_pair's_order": {"agree": 3, "disagree": 0}, "mean_difference": -0.0533, "mean_absolute_difference_as_percent_of_the_mean_size": 1.6, "mean_absolute_difference_in_changes_between_members_as_percent_of_their_mean_size": 4.6}, "LDA against r²SCAN+rVV10": {"on_each_member's_sign": {"agree": 3, "disagree": 0}, "on_each_pair's_order": {"agree": 3, "disagree": 0}, "mean_difference": -0.423, "mean_absolute_difference_as_percent_of_the_mean_size": 9.3, "mean_absolute_difference_in_changes_between_members_as_percent_of_their_mean_size": 2.1}}}, {"quantity": "the monoclinic phase's static permittivity normal to the film, with its long axis (when stress-free) along the film's normal and its twofold axis in the film's plane", "methods_and_checks": ["DFT, for one domain at 0 K, from structures that the learned potential PET-MAD proposed. Each functional has its own relaxations. Against measurements, the static permittivity of stress-free cells in r²SCAN+rVV10 had errors of −31 to +145% (8 values) in HfO2 and its alloys and −11 to +27% (6 values) in ZrO2 and its alloys."], "members": [{"member": "-2%", "r²SCAN+rVV10": 14.5, "r²SCAN": 14.7, "PBEsol": 15.1, "LDA": 14.5}, {"member": "0%", "r²SCAN+rVV10": 14.7, "r²SCAN": 15.0, "PBEsol": 15.4, "LDA": 14.7}], "agreement": {"margin": 0.2, "all methods": {"on_each_member's_sign": {"agree": 2, "disagree": 0}, "on_each_pair's_order": {"agree": 0, "disagree": 0, "too_close_to_tell": 1}}, "r²SCAN against r²SCAN+rVV10": {"on_each_member's_sign": {"agree": 2, "disagree": 0}, "on_each_pair's_order": {"agree": 0, "disagree": 0, "too_close_to_tell": 1}, "mean_difference": 0.25, "mean_absolute_difference_as_percent_of_the_mean_size": 1.7, "mean_absolute_difference_in_changes_between_members_as_percent_of_their_mean_size": null}, "PBEsol against r²SCAN+rVV10": {"on_each_member's_sign": {"agree": 2, "disagree": 0}, "on_each_pair's_order": {"agree": 0, "disagree": 0, "too_close_to_tell": 1}, "mean_difference": 0.65, "mean_absolute_difference_as_percent_of_the_mean_size": 4.5, "mean_absolute_difference_in_changes_between_members_as_percent_of_their_mean_size": null}, "LDA against r²SCAN+rVV10": {"on_each_member's_sign": {"agree": 2, "disagree": 0}, "on_each_pair's_order": {"agree": 0, "disagree": 0, "too_close_to_tell": 1}, "mean_difference": 0.0, "mean_absolute_difference_as_percent_of_the_mean_size": 0.0, "mean_absolute_difference_in_changes_between_members_as_percent_of_their_mean_size": null}}}]}